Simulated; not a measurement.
{"formula": "Y2Pt3AuGe4", "space_group": "P-4m2", "property": "electric field gradients and quadrupole couplings", "method": {"name": "r²SCAN", "program": "dft", "known_error": "These runs use's own PAW data, which differ from the ground state's."}, "notes": ["The gradients are for atoms at rest. Vzz is the tensor's principal value of largest size. A coupling is the size of eQVzz/h, for the isotope's tabulated quadrupole moment Q (Stone, IAEA, INDC(NDS)-0833, 2021). A site's number counts its element's sites in the structure's order.", "Spin–orbit coupling is left out, which can move the gradients at and beside Pt and Au. In our tests it moved some heavy elements' by next to nothing, and Bi's in Bi₂Se₃ by over half."], "values": {"sites": {"Y": {"Vzz_1e21_V_per_m2": 1.89, "asymmetry": 0.46}, "Pt1": {"Vzz_1e21_V_per_m2": -8.25, "asymmetry": 0.0}, "Pt2": {"Vzz_1e21_V_per_m2": -2.09, "asymmetry": 0.18}, "Au": {"Vzz_1e21_V_per_m2": -5.43, "asymmetry": 0.0, "Vzz_axis": "along c", "isotope": "197Au", "quadrupole_coupling_size_MHz": 71.8, "highest_NQR_line_MHz": 35.9}, "Ge1": {"Vzz_1e21_V_per_m2": -4.9, "asymmetry": 0.0, "isotope": "73Ge", "quadrupole_coupling_size_MHz": 23.2, "highest_NQR_line_MHz": 3.87}, "Ge2": {"Vzz_1e21_V_per_m2": -5.0, "asymmetry": 0.0, "isotope": "73Ge", "quadrupole_coupling_size_MHz": 23.7, "highest_NQR_line_MHz": 3.95}, "Ge3": {"Vzz_1e21_V_per_m2": 2.27, "asymmetry": 0.13, "isotope": "73Ge", "quadrupole_coupling_size_MHz": 10.8, "highest_NQR_line_MHz": 1.79}}}, "structure": {"cell": {"a": 4.308, "c": 10.101}, "sites": [["Y", "2g", 0, 0.5, 0.2505], ["Pt", "1a", 0, 0, 0], ["Pt", "2g", 0, 0.5, 0.6227], ["Au", "1b", 0.5, 0.5, 0], ["Ge", "1c", 0.5, 0.5, 0.5], ["Ge", "1d", 0, 0, 0.5], ["Ge", "2g", 0, 0.5, 0.8617]], "relaxed_in": "r²SCAN", "starting_structure": "a calculated one from the Alexandria database"}, "ground_state": {"method": "r²SCAN", "program": "dft", "energy_above_hull_meV_per_atom": 21, "magnetic_order": "none"}, "notes_on_the_results": {"notes": ["By Löwdin's projections in the DFT code, Au's d orbitals hold 9.57 electrons, and dxy + dx²−y² − (dxz + dyz)/2 − dz² is +0.02, with z along the axis of Vzz. These counts move charge from anions to cations, so they compare only between sites with like neighbours, and to about 0.03 electron. A positive imbalance makes Vzz more positive, but uneven p orbitals, which aren't counted, often outweigh it.", "The gradient at Pt1 and Pt2 is what is left of large parts that cancel.", "The gradient at Au is less sure than the known error says. Those of linear gold(I) were 11 to 38% too small, and those of square-planar gold(III) up to 1.9 mm/s off, most of all where the measured one is near zero.", "At Y, Pt1, Pt2, Ge1, Ge2 and Ge3, a coarser mesh of k-points may change the gradient by up to a quarter, or by 0.04 × 10²¹ V/m² where it is small.", "We haven't compared a gradient at Pt1 and Pt2 with measurement, so the known error doesn't cover it."]}, "run_times": {"this_property": ["r²SCAN single point with electric field gradients (10 atoms, 2,250 k-points): 98 s on 4 vCPUs (Intel Xeon).", "r²SCAN single point with electric field gradients on a coarser k-mesh as a check (10 atoms, 968 k-points): 85 s on 4 vCPUs (Intel Xeon).", "r²SCAN single point (10 atoms, 486 k-points): 41 s on 4 vCPUs (AMD EPYC).", "Together these used 15 vCPU-minutes."]}}